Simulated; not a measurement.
{"formula": "Zn3BeS4", "space_group": "I-42m", "property": "point defect", "of": {"defect": "Zn on S's site"}, "method": {"name": "DD-RSH-CAM supercell at one k-point, with the atoms held where r²SCAN left them after a search in PBEsol, and corrected for its size", "program": "VASP 6.6.1, with our DFT code for the band gap and the permittivities, and pydefect 0.10.1 for the correction", "known_error": "This sort of defect wasn't checked systematically, but donors' levels deeper than 0.1 eV were 0.4 eV from measured ones on average, and anion vacancies' 0.2 eV."}, "notes": ["Charges from +2 to −4 were calculated, in a supercell of 48 atoms whose images lie 9.8 Å apart. There, at one mean-value k-point, away from Γ, VASP relaxed 19 defect structures with PBEsol, and then, with r²SCAN, the best at each charge that the defect held. A relaxation stops, often at its first step in the second functional, once it is predicted to gain under 4 meV more in the first or 8 meV in the second, and that gain is counted. One that runs out of steps may have up to 50 meV left. The size correction (after Kumagai and Oba) uses a static permittivity of 8.2 to 8.3 by axis.", "Only the nearest neighbours are listed, so longer bonds may be left out.", "The remaining notes are on the crystal's structure and ground state.", "The gap in r²SCAN is typically 20 to 30% too narrow, by our tests."], "caution": "Some of these results are doubtful; see the notes after them.", "values": {"host_band_gap_eV": 4.68, "stable_charges": [2, 1, 0, -1, -2], "transition_levels": [{"charges": "+2/+1", "above_valence_band_eV": 2.46, "below_conduction_band_eV": 2.22}, {"charges": "+1/0", "above_valence_band_eV": 2.79, "below_conduction_band_eV": 1.89}, {"charges": "0/-1", "above_valence_band_eV": 3.43, "below_conduction_band_eV": 1.25}, {"charges": "-1/-2", "above_valence_band_eV": 4.31, "below_conduction_band_eV": 0.37}]}, "structure": {"cell": {"a": 5.262, "c": 10.485}, "sites": [["Zn", "2a", 0, 0, 0], ["Zn", "4d", 0, 0.5, 0.25], ["Be", "2b", 0, 0, 0.5], ["S", "8i", 0.2329, 0.2329, 0.382]], "relaxed_in": "r²SCAN", "starting_structure": "a calculated one from the Alexandria database"}, "ground_state": {"method": "r²SCAN", "program": "our DFT code", "energy_above_hull_meV_per_atom": 12, "magnetic_order": "none"}, "notes_on_the_results": {"notes": ["VASP then ran DD-RSH-CAM on six of the defect's structures and on the perfect cell, with the atoms held. Those are the states that were stable in r²SCAN or might become so, and the hybrid hasn't tested any other charge. The valence-band top is the perfect cell's highest level, moved by r²SCAN's step from its k-point to the true top, and the gap of 4.7 eV is DD-RSH-CAM's by our DFT code. DD-RSH-CAM's share of exact exchange falls from 100% at short range to 19% at long range, which is the inverse of the crystal's electronic permittivity, and is half way between at 0.4 Å.", "As the Fermi level rises through the gap, the defect's charge goes from +2 to +1, then 0, then −1, then −2. (+2/+1) lies 2.46 eV above the valence-band top and 2.22 eV below the conduction-band bottom. (+1/0) lies 2.79 eV above the valence-band top and 1.89 eV below the conduction-band bottom. (0/−1) lies 3.43 eV above the valence-band top and 1.25 eV below the conduction-band bottom. (−1/−2) lies 4.31 eV above the valence-band top and 0.37 eV below the conduction-band bottom.", "Counting from the valence-band top, the study from r²SCAN's energies, in HSE06's gap of 4.0 eV, has (+2/+1) at 1.85 eV; (+1/0) at 2.15 eV; (0/−1) at 2.88 eV; (−1/−2) at 3.75 eV. That puts (+2/+1) 2.15 eV, (+1/0) 1.85 eV, (0/−1) 1.12 eV and (−1/−2) 0.25 eV below HSE06's conduction-band bottom.", "At a charge of −2, it has 1 Be at 2.10 Å and 3 Zn at 2.33 to 2.38 Å, where S had 1 Be at 2.13 Å and 3 Zn at 2.33 Å, and lies 0.5 Å off the site, and one Zn atom has moved 0.9 Å off its site. At a charge of −1, with one unpaired electron and 76% of the atoms' spin on two Zn and one Be, it has 1 Be at 2.22 Å and 3 Zn at 2.31 to 2.44 Å, where S had 1 Be at 2.13 Å and 3 Zn at 2.33 Å, and lies 0.4 Å off the site. At a charge of 0, it has 1 Be at 2.28 Å and 3 Zn at 2.45 Å, where S had 1 Be at 2.13 Å and 3 Zn at 2.33 Å. At a charge of +1, with one unpaired electron and 71% of the atoms' spin on two Zn and one Be, it has 1 Be at 2.43 Å and 3 Zn at 2.44 to 2.71 Å, where S had 1 Be at 2.13 Å and 3 Zn at 2.33 Å. At a charge of +2, it has 1 Be at 2.64 Å and 3 Zn at 2.70 to 2.77 Å, where S had 1 Be at 2.13 Å and 3 Zn at 2.33 Å.", "At a charge of −1, DD-RSH-CAM leaves a force of 0.7 eV/Å, net of any in the perfect cell, on an atom, so that state might gain up to some tenths of an eV by relaxing."]}, "run_times": {"this_property": ["Our DFT code, r²SCAN DFPT permittivity and Born charges with their ground state (8 atoms, 75 k-points, further k-points of its own for the field's response): 20 s on 4 vCPUs (Intel Xeon).", "Our DFT code, RPA@r²SCAN dielectric matrix at one q-point with its ground state (8 atoms, 9 k-points, 1,303 empty bands, 150 eV screening cutoff): 30 s on 16 vCPUs (AMD EPYC).", "Our DFT code, DD-RSH-CAM single point (8 atoms, 32 k-points): 13 s on 16 vCPUs (AMD EPYC).", "Our DFT code, DD-RSH-CAM's screened stand-in single point with band energies (8 atoms, 32 k-points, bands at 1 k-point): 21 s on 16 vCPUs (AMD EPYC).", "Our DFT code, r²SCAN single point (8 atoms, 75 k-points): 5 s on 4 vCPUs (AMD EPYC).", "Our DFT code, HSE06 single point with band energies (8 atoms, 32 k-points, bands at 1 k-point): 16 s on 16 vCPUs (AMD EPYC).", "Our DFT code, r²SCAN single point with band energies (8 atoms, 147 k-points, bands at 4 k-points): 6 s on 4 vCPUs (AMD EPYC).", "Our DFT code, r²SCAN DFPT Γ-point phonons, permittivity and Born charges with their ground state (8 atoms, 75 k-points, further k-points of its own for the field's response): 39 s on 4 vCPUs (AMD EPYC).", "pydefect, finite-size charge corrections, 27 runs: 1 to 3 s each on 4 vCPUs (AMD EPYC), summing to 70 s.", "Its runs, timed or not, include those on the perfect crystal, and the semilocal search for the defect's structures."]}}